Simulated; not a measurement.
{"subject": "Segregation of W in place of Si to the (211) twin boundary of MoSi2 (C11b)", "series": ["Guests in place of Si at the (211) twin boundary of MoSi2 (C11b), in which the guest changes", "W in place of Si at the grain boundaries of MoSi2 (C11b), in which the boundary changes"], "method": "Plane-wave PAW r²SCAN, at a cutoff of 450 eV, with no spin–orbit coupling, zero-point energy or entropy. The periodic cell has 162 sites and one guest for every 0.85 nm² of the boundary, 8.4 Å from its images. Its size is fixed, and its second boundary, whose atoms are held, is 12.9 Å away. The learned potential PET-MAD proposed forms at the boundary from 46 starts. r²SCAN relaxed 5 of those forms, mostly the likeliest to be lowest. The perfect crystal, in a cell of 81 sites, was searched likewise. Throughout, the perfect crystal included, the guest replaces one Si atom. It may prefer another sort of site, which isn't compared here. A guest beside a vacancy wasn't tried, and a large one may lie lower there. Relaxations ran to 0.015 eV/Å, looser than the program's default, on 4 k-points with a Gaussian smearing of 0.25 eV. Each energy is a single point on 27 k-points, at a smearing of 0.15 eV, with a search for lower electronic states, extrapolated to no smearing. In those the program solves a few k-points and interpolates to the rest, which isn't its default, and the search's trials take a coarser mesh. The other cells' meshes are about as dense. The other methods are such single points on r²SCAN's lowest structures, scaled to their own volume of MoSi2: PBEsol (330 eV, lengths × 0.9978) and RPBE (330 eV, lengths × 1.0101). Neighbours are an element's atoms up to 1.25 times as far as its nearest. A segregation energy is a form's energy less that of the guest's lowest form in the perfect crystal, so a negative one means that the boundary binds it. The perfect crystal's lowest form was also relaxed in r²SCAN in a cell of 432 sites. That changes its lowest energy by -0.20 eV in r²SCAN, -0.18 eV in PBEsol and -0.17 eV in RPBE, and the segregation energies count from there. Whether the guest would dissolve or precipitate isn't tested.", "known_errors": "In our tests on 6 cases in conducting compounds, twice the area moved the lowest segregation energy by 0.03 eV on average (3% of the mean size, and at most 0.05 eV), and the change in the work of separation by 0.02 eV on average (2% of the mean size, and at most 0.03 eV). Harder searches on other potentials found a form over 0.05 eV lower, in the bulk or at the boundary, in 1 of 20 random cases, and on the faces in 1 of 20. The wider cells were of NiAl, RuAl and TiN, the searches were in those, ZrN and TaN, and neither had a silicide or an antisite. In MoSi2 and WSi2 a defect's energy can converge slowly with the cell's size. So a weak binding's sign may differ at a lower coverage. ", "lab_check": "Too few measurements could be compared to pass or fail our segregation energies in conducting compounds. Against the only one, a loosely measured free energy in NiAl, r²SCAN bound the guest too strongly, by 438% of the measured size.", "clean_boundary": {"method": "r²SCAN", "crystal": "C11b", "disorientation_deg": 42.11, "energy_J_m2": 1.551, "excess_volume_A": 0.22, "work_of_separation_J_m2": 3.24, "roomiest_hole_radius_A": 2.23, "roomiest_hole_radius_in_the_bulk_A": 1.73, "repeat_in_coincidence_cells": 1, "found_by": "A search of 886 trials on interatomic potentials, ranked by the learned PET-MAD, varied the grains' slide, the boundary's number of atoms and its repeat, at the crystal's composition. r²SCAN relaxed the lowest candidates, and this is the lowest of those that ended soundly, or the simplest that ties with it."}, "in_the_perfect_crystal": [{"form": "in place of Si", "r²SCAN": {"site_without_the_guest": {"neighbours": "9 Si at a mean 2.88 Å and 5 Mo at a mean 2.60 Å", "Voronoi_volume_A3": 13.4}, "guest_to_neighbours_A": {"Mo": [2.62, 2.62, 2.62, 2.62, 2.63], "Si": [2.62, 2.68, 2.68, 2.68, 2.68, 3.19, 3.2, 3.2, 3.2]}, "guest_Voronoi_volume_A3": 13.8, "largest_move_of_the_host_A": 0.05, "guest_Bader_charge_e": 0.39, "guest_Hirshfeld_moment_muB": 0.0}, "PBEsol": {"guest_Hirshfeld_moment_muB": 0.0}, "RPBE": {"guest_Hirshfeld_moment_muB": 0.0}}], "at_the_boundary": [{"form": "in place of Si, on the plane (the roomiest site)", "such_places_per_nm2": 3.51, "r²SCAN": {"site_without_the_guest": {"neighbours": "5 Si at a mean 2.67 Å and 6 Mo at a mean 2.85 Å", "Voronoi_volume_A3": 15.3}, "guest_to_neighbours_A": {"Si": [2.62, 2.68, 2.68, 2.73, 2.73, 3.16, 3.16], "Mo": [2.65, 2.65, 2.67, 2.79, 3.16, 3.16]}, "guest_Voronoi_volume_A3": 15.3, "largest_move_of_the_host_A": 0.06, "guest_Bader_charge_e": 0.39, "guest_Hirshfeld_moment_muB": 0.0, "segregation_energy_eV": -2.92}, "PBEsol": {"guest_Hirshfeld_moment_muB": 0.0}, "RPBE": {"guest_Hirshfeld_moment_muB": 0.0}}, {"form": "in place of Si, on the plane (the tightest site)", "such_places_per_nm2": 3.51, "r²SCAN": {"site_without_the_guest": {"neighbours": "5 Si at a mean 2.58 Å and 4 Mo at a mean 2.48 Å", "Voronoi_volume_A3": 13.2}, "guest_off_that_site_A": 0.51, "guest_to_neighbours_A": {"Si": [2.35, 2.56, 2.56, 2.62, 2.62], "Mo": [2.47, 2.5, 2.84, 2.84]}, "guest_Voronoi_volume_A3": 14.0, "largest_move_of_the_host_A": 0.33, "guest_Bader_charge_e": 0.03, "guest_Hirshfeld_moment_muB": 0.0, "segregation_energy_eV": -1.59}}, {"form": "in place of Si, 1.2 Å from the plane", "such_places_per_nm2": 7.03, "r²SCAN": {"site_without_the_guest": {"neighbours": "7 Si at a mean 2.73 Å and 4 Mo at a mean 2.59 Å", "Voronoi_volume_A3": 13.9}, "guest_off_that_site_A": 0.59, "guest_to_neighbours_A": {"Si": [2.28, 2.59, 2.63, 2.68], "Mo": [2.6, 2.68, 2.86, 2.91]}, "guest_Voronoi_volume_A3": 14.9, "largest_move_of_the_host_A": 0.26, "guest_Bader_charge_e": -0.07, "guest_Hirshfeld_moment_muB": 0.0, "segregation_energy_eV": -1.58}}, {"form": "in place of Si, 1.9 Å from the plane", "such_places_per_nm2": 7.03, "r²SCAN": {"site_without_the_guest": {"neighbours": "8 Si at a mean 2.84 Å and 5 Mo at a mean 2.63 Å", "Voronoi_volume_A3": 13.9}, "guest_off_that_site_A": 0.66, "guest_to_neighbours_A": {"Si": [2.51, 2.59, 2.66, 2.69, 2.73, 2.82, 3.07], "Mo": [2.56, 2.59, 2.74, 2.9]}, "guest_Voronoi_volume_A3": 14.7, "largest_move_of_the_host_A": 0.3, "guest_Bader_charge_e": 0.3, "guest_Hirshfeld_moment_muB": 0.0, "segregation_energy_eV": -1.27}}], "lowest_form": {"segregation_energy_eV": {"r²SCAN": -2.92, "PBEsol": -2.83, "RPBE": -2.71}, "agreement": "The methods agree on the sign. In r²SCAN, PBEsol and RPBE the boundary binds the guest. They span 0.21 eV, or 7% of the largest."}, "cohesion": {"method": "The cell is parted at the weakest cut that was found for the clean boundary (others may be as weak) by 13 Å of vacuum, with a dipole correction, and relaxed. The change in the work of separation is the guest's energy on the faces less that in its lowest form at the boundary (Rice and Wang's measure), so a positive one strengthens it and a negative one embrittles it. This is ideal brittle parting, with no plasticity, and it matters only as far as the guest gathers there. r²SCAN relaxed 3 of the potential's forms on the faces.", "lab_check": "Too few measurements could be compared to pass or fail our changes to cohesion in conducting compounds. r²SCAN had the right sign for 0 of 2 guests that mechanical tests find to strengthen NiAl's boundaries, or for 2 of 2 with the guest left where the cut finds it. No other compound was checked.", "with_the_guest_in_its_lowest_form_on_or_just_under_either_face": {"form": "in place of Si, 0.8 Å beneath the outermost plane of a face that ends in Mo and Si, though open to the vacuum", "r²SCAN": {"site_without_the_guest": {"neighbours": "5 Si at a mean 2.70 Å and 4 Mo at a mean 2.60 Å"}, "guest_off_that_site_A": 0.61, "guest_to_neighbours_A": {"Si": [2.63, 2.63, 2.67, 2.67, 3.02], "Mo": [2.64, 2.66, 2.71, 3.11]}, "largest_move_of_the_host_A": 0.3, "guest_Bader_charge_e": 0.35, "guest_Hirshfeld_moment_muB": 0.0, "change_in_work_function_eV": 0.08, "segregation_energy_eV": -2.43}, "PBEsol": {"guest_Hirshfeld_moment_muB": 0.0}, "RPBE": {"guest_Hirshfeld_moment_muB": 0.0}, "change_in_work_of_separation_eV_per_guest": {"r²SCAN": 0.49, "PBEsol": 0.44, "RPBE": 0.42}, "at_this_coverage": {"r²SCAN": {"J_m2": 0.09, "percent_of_the_clean_work": 2.8}}, "agreement": "The methods agree on the sign. In r²SCAN, PBEsol and RPBE it raises the work of separation of the boundary. They span 0.07 eV, or 14% of the largest."}, "with_the_guest_left_where_that_cut_finds_it": {"form": "in place of Si, 0.8 Å beneath the outermost plane of a face that ends in Mo and Si, though open to the vacuum", "r²SCAN": {"site_without_the_guest": {"neighbours": "4 Si at a mean 2.55 Å and 4 Mo at a mean 2.60 Å"}, "guest_to_neighbours_A": {"Si": [2.55, 2.57, 2.6, 2.69], "Mo": [2.59, 2.59, 2.67, 2.67]}, "largest_move_of_the_host_A": 0.16, "guest_Bader_charge_e": 0.29, "guest_Hirshfeld_moment_muB": 0.07, "change_in_work_function_eV": 0.06, "segregation_energy_eV": -2.02}, "PBEsol": {"guest_Hirshfeld_moment_muB": 0.0}, "RPBE": {"guest_Hirshfeld_moment_muB": 0.0}, "change_in_work_of_separation_eV_per_guest": {"r²SCAN": 0.9, "PBEsol": 0.85, "RPBE": 0.83}, "at_this_coverage": {"r²SCAN": {"J_m2": 0.17, "percent_of_the_clean_work": 5.2}}, "agreement": "The methods agree on the sign. In r²SCAN, PBEsol and RPBE it raises the work of this parting, which isn't the easiest. They span 0.07 eV, or 8% of the largest."}}, "structure": {"about": "The lowest form at the boundary, relaxed in r²SCAN, in Å, from the guest outwards. The boundary is normal to z.", "cell": [[9.307, 3.974, 0.0], [-2.864, 7.948, 0.0], [0.0, 0.0, 25.791]], "atoms": "W 0.00 0.00 0.00; Si 2.24 -1.36 0.00; Mo -1.90 0.99 -1.56; Mo -1.90 0.99 1.56; Mo 2.41 1.16 0.00; Si 0.32 2.36 -1.23; Si 0.32 2.36 1.23; Si -1.82 -1.60 1.25; Si -1.82 -1.60 -1.25; Mo 0.22 -2.78 0.00; Si 0.97 -1.82 -2.39; Si 0.97 -1.82 2.39; Mo 1.02 0.70 2.91; Mo 1.02 0.70 -2.91; Si -1.11 -0.67 -3.45; Si -1.11 -0.67 3.45; Si 3.18 -0.42 2.01; Si 3.18 -0.42 -2.01; Si -2.86 2.68 0.00; Si -1.14 1.87 -3.87; Si -1.14 1.87 3.87; Si 2.13 3.91 0.00; Si -1.86 3.57 -2.01; Si -1.86 3.57 2.01; Si -4.01 -0.39 -2.01; Si -4.01 -0.39 2.01; Si 3.14 2.13 -2.45; Si 3.14 2.13 2.45; Mo -1.12 -3.24 -2.96; Mo -1.12 -3.24 2.96; Si -2.18 -4.00 0.00; Mo 3.15 -3.03 1.57; Mo 3.15 -3.03 -1.57; Si 1.04 3.30 -3.44; Si 1.04 3.30 3.44; Mo -4.78 1.17 0.00; Si 4.35 2.66 0.00; Si -4.06 2.15 -2.46; Si -4.06 2.15 2.46; Si 1.74 -0.94 -4.82; Si 1.74 -0.94 4.82; Mo -3.99 -2.98 -1.57; Mo -3.99 -2.98 1.57; Mo -3.28 0.48 -4.33; Mo -3.28 0.48 4.33; Si -3.29 -2.10 -3.86; Si -3.29 -2.10 3.86; Si 5.34 -1.61 1.20; Si 5.34 -1.61 -1.20; Mo -0.41 0.21 -5.75; Mo -0.41 0.21 5.75; Si 1.73 1.60 -5.27; Si 1.73 1.60 5.27; Si -0.41 -2.37 -5.26; Si -0.41 -2.37 5.26; Mo 3.87 0.48 4.33; Mo 3.87 0.48 -4.33; Mo 1.74 -3.51 -4.34; Mo 1.74 -3.51 4.34; Si 3.87 -2.11 3.85; Si 3.87 -2.11 -3.85; Mo 3.16 4.71 2.95; Mo 3.16 4.71 -2.95; Si -3.27 3.04 -4.83; Si -3.27 3.04 4.83; Si -3.26 -4.63 -3.42; Si -3.26 -4.63 3.42; Si -0.41 2.79 -6.22; Si -0.41 2.79 6.22; Si -2.56 -1.19 -6.22; Si -2.56 -1.19 6.23; Si 3.88 3.04 -4.83; Si 3.88 3.04 4.83; Si -2.56 1.35 -6.69; Si -2.56 1.35 6.69; Mo 1.73 4.18 -5.75; Mo 1.73 4.18 5.75; Mo -2.57 -3.76 -5.75; Mo -2.57 -3.76 5.75; Mo 2.45 -0.05 -7.14; Mo 2.45 -0.05 7.14; Si 2.45 -2.63 -6.68; Si 2.45 -2.63 6.69; Si -5.44 1.60 -5.26; Si -5.44 1.60 5.26; Si 0.31 -1.44 -7.65; Si 0.31 -1.44 7.65; Si 4.60 -1.19 -6.22; Si 4.60 -1.19 6.22; Si 0.30 1.10 -8.07; Si 0.30 1.10 8.07; Mo 0.30 -4.02 -7.15; Mo 0.30 -4.02 7.15; Si 4.60 1.35 -6.69; Si 4.60 1.35 6.69; Si 2.46 2.53 -7.65; Si 2.46 2.53 7.65; Mo -4.71 -0.05 -7.14; Mo -4.71 -0.05 7.14; Mo -1.84 -0.31 -8.56; Mo -1.84 -0.31 8.56; Si -1.85 -2.88 -8.07; Si -1.85 -2.88 8.07; Mo 0.30 3.66 -8.56; Mo 0.30 3.66 8.57; Si -4.70 2.53 -7.65; Si -4.70 2.53 7.65; Si -1.84 2.27 -9.05; Si -1.84 2.27 9.05; Si 3.18 -1.71 -9.05; Si 3.18 -1.71 9.05; Si 2.44 5.07 -8.07; Si 2.44 5.07 8.07; Si 3.14 0.82 -9.47; Si 3.14 0.82 9.47; Mo 1.01 -0.57 -9.95; Mo 1.01 -0.57 9.95; Si 0.99 -3.15 -9.47; Si 1.00 -3.15 9.47; Si -3.98 -1.71 -9.05; Si -3.98 -1.71 9.05; Mo 5.31 -0.31 -8.56; Mo 5.31 -0.31 8.56; Si -4.02 0.82 -9.47; Si -4.02 0.82 9.47; Si -1.09 -1.97 -10.45; Si -1.09 -1.97 10.45; Si 1.05 2.00 -10.45; Si 1.05 2.00 10.45; Si -1.12 0.56 -10.90; Si -1.12 0.56 10.91; Mo 3.16 3.40 -9.95; Mo 3.16 3.40 9.95; Mo -1.14 -4.55 -9.95; Mo -1.14 -4.55 9.95; Mo -1.11 3.16 -11.33; Mo -1.11 3.16 11.33; Mo -3.26 -0.81 -11.33; Mo -3.26 -0.81 11.33; Si 1.03 4.53 -10.90; Si 1.03 4.53 10.91; Si -3.27 -3.42 -10.90; Si -3.27 -3.42 10.91; Si 1.71 -2.20 -11.67; Si 1.71 -2.20 11.67; Mo 3.90 -0.81 -11.33; Mo 3.90 -0.81 11.33; Si 6.07 -1.97 -10.45; Si 6.07 -1.97 10.45; Si -3.30 1.77 -11.67; Si -3.30 1.77 11.67; Si 3.86 1.77 -11.67; Si 3.86 1.77 11.67; Mo -0.33 -1.00 -12.89; Si -0.14 1.49 -12.89; Si 2.06 0.21 -12.89; Si -2.29 -2.48 -12.89; Mo 1.82 2.97 -12.89; Si -0.09 -3.77 -12.89; Si -5.10 0.21 -12.89; Si 4.87 -2.48 -12.89; Mo -2.48 -4.98 -12.89"}, "run_times": ["relaxations with the learned potential PET-MAD, which propose the guest's sites, 3 runs (81 to 162 atoms): 78 to 338 s each on 16 vCPUs (AMD EPYC).", "r²SCAN relaxation, 15 runs (81 to 162 atoms): 56 to 488 s each on 8 vCPUs (AMD EPYC, AMD EPYC 9755, Intel Xeon 6975P-C).", "r²SCAN single point, with a search for lower electronic states, in the DFT code, 4 runs (81 atoms): 231 to 361 s each on 8 vCPUs (AMD EPYC).", "PBEsol stresses of the perfect crystal, for its lattice, in the DFT code (3 atoms): 20 s on 16 vCPUs (AMD EPYC).", "PBEsol single point, with a search for lower electronic states, in the DFT code, 4 runs (81 atoms): 114 to 154 s each on 8 vCPUs (AMD EPYC).", "RPBE stresses of the perfect crystal, for its lattice, in the DFT code (3 atoms): 19 s on 16 vCPUs (AMD EPYC).", "RPBE single point, with a search for lower electronic states, in the DFT code, 4 runs (81 atoms): 134 to 230 s each on 8 vCPUs (AMD EPYC, Intel Xeon).", "r²SCAN single point, with a search for lower electronic states, in the DFT code, 2 runs (162 atoms): 27 to 47 s each on one H200.", "r²SCAN single point, with a search for lower electronic states, in the DFT code, 4 runs (162 atoms): 431 to 744 s each on 16 vCPUs (AMD EPYC, AMD EPYC 9755).", "PBEsol single point, with a search for lower electronic states, in the DFT code, 3 runs (162 atoms): 160 to 361 s each on 16 vCPUs (AMD EPYC, Intel Xeon, Intel Xeon 6975P-C).", "RPBE single point, with a search for lower electronic states, in the DFT code, 3 runs (162 atoms): 343 to 504 s each on 16 vCPUs (AMD EPYC, AMD EPYC 9755, Intel Xeon).", "r²SCAN single point, with a search for lower electronic states, in the DFT code, 4 runs (162 to 432 atoms): 48 to 79 s each on one H100.", "PBEsol single point, with a search for lower electronic states, in the DFT code, 4 runs (162 to 432 atoms): 24 to 29 s each on one H100.", "RPBE single point, with a search for lower electronic states, in the DFT code, 4 runs (162 to 432 atoms): 22 to 31 s each on one H100.", "rev-vdW-DF2 stresses of the perfect crystal, for its lattice, in the DFT code (3 atoms): 36 s on 16 vCPUs (Intel Xeon).", "rev-vdW-DF2 single point, with a search for lower electronic states, in the DFT code, 2 runs (81 atoms): 119 to 227 s each on 8 vCPUs (AMD EPYC, Intel Xeon).", "r²SCAN relaxation (432 atoms): 21 s on one H100.", "rev-vdW-DF2 single point, with a search for lower electronic states, in the DFT code, 2 runs (432 atoms): 25 to 33 s each on one H100."]}